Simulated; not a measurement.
{"formula": "LiNbO3", "space_group": "R3c", "property": "the electronic permittivity and Born charges in a chosen functional, on the same structure", "method": {"name": "the electrons' response, starting from the crystal as relaxed in r²SCAN", "program": "our DFT code", "settings": {"functional": "r2scan"}, "run_in": "r²SCAN", "as_run": ["Our DFT code calculated the response to a field by perturbation theory in r²SCAN, on the structure from r²SCAN."], "by_quantity": ["birefringence: r²SCAN, on the structure from r²SCAN, of the electrons alone, at long wavelengths; in size", "electronic permittivity: r²SCAN, on the structure from r²SCAN", "refractive index: r²SCAN, on the structure from r²SCAN, of the electrons alone, at long wavelengths"], "in_general": "Perturbation theory in the chosen functional, with no U, gives the electrons' response to a uniform field, with local fields and exchange and correlation. The structure and magnetic order stay the ground state's, so a difference between functionals is the electrons' alone. Against about 20 crystals' measurements, the mean permittivity in PBEsol was typically 10% high, in r²SCAN 4% high and in HSE06 2% off, more at narrow gaps. Our DFT code, or in a repeat VASP, gives the permittivity and the Born charges, and our own scripts impose the crystal's symmetry and the charges' sum rule, and take square roots for the indices."}, "notes": ["Our DFT code calculated the response to a field by perturbation theory in r²SCAN, on the structure from r²SCAN."], "values": {"electronic_permittivity_in_r²SCAN": 4.9, "refractive_index_in_r²SCAN": 2.214, "birefringence_in_r²SCAN": 0.057}, "structure": {"cell": {"a": 5.138, "c": 13.885}, "sites": [["Li", "6a", 0, 0, 0], ["Nb", "6a", 0, 0, 0.218], ["O", "18b", 0.0448, 0.3436, 0.281]], "relaxed_in": "r²SCAN", "starting_structure": "a measured one from the Crystallography Open Database"}, "notes_on_the_results": {"notes": ["Electronic permittivity ε∞, with the ions held: 4.99 in the plane of a and b and 4.73 along c, with a mean of 4.90. Well below the gap and above the vibrations, the mean gives a refractive index of 2.214, and the birefringence is 0.057, with the lower index for a field along c.", "Born charges in e, as means over directions: Li +1.14, Nb +6.91, O −2.68 (principal values −5.12, −1.56 and −1.38)."]}, "run_times": {"this_calculation": ["Our DFT code, r²SCAN single point (10 atoms, 108 k-points): 3 s on 4 vCPUs (AMD EPYC).", "Our DFT code, r²SCAN DFPT permittivity and Born charges with their ground state (10 atoms, 108 k-points, 144-point k-mesh for the field's response in a reduced basis): 91 s on 4 vCPUs (AMD EPYC).", "Together these used 6.3 vCPU-minutes."]}}